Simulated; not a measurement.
{"formula": "SiC", "crystal": "4H-SiC", "space_group": "P6_3mc", "property": "how much a point defect lowers the lattice thermal conductivity", "of": {"defect": "Ru on C's site", "site": "2a (0, 0, 0.1874)", "charge": 0, "unpaired_electrons": 0, "guest's_distance_from_that_site_in_r²SCAN_Å": 0.08, "masses_amu": {"Ru": 101.1, "C": 12.0}, "1e20_per_cm3_as_percent_of_the_atoms": 0.1}, "series": ["Defects on C's site in 4H-SiC, at a charge of 0, as scatterers of heat", "Ru on C's site in 4H-SiC, at each charge, as a scatterer of heat", "Ru on C's site in different crystals, at a charge of 0, as a scatterer of heat"], "method": {"programs": "VASP 6.6.1 for the forces, phono3py 4.13 for three-phonon scattering and the Boltzmann equation, FourPhonon 1.3 for four-phonon scattering, and our own scripts for the sum over the three lowest branches, isotope scattering (by Tamura's formula), relaxations, force constants and T-matrix", "steps": ["The defect's spin and starting structure were taken from a separate search of ours in VASP, among several structures. By that search's energies in r²SCAN, set against HSE06's band edges, this is its stable charge for Fermi levels from 0.95 to 2.95 eV above the valence-band top, in a gap of 3.14 eV.", "It was relaxed in r²SCAN in supercells of 72 and 256 sites, and from r²SCAN's structure in HSE06 and in PBEsol in 72, each at that method's own lattice constants. Since one k-point can distort a defect in the small supercell, r²SCAN relaxed it there with 3 symmetric ones, and the force that one alone then leaves was taken out of the other two methods' relaxations. Its distances and stretching constants are given for the large supercell in r²SCAN, and for the small one in the other two.", "In each of those, force constants were calculated for the guest and its first neighbours, and for any far-moved or spin-bearing atoms and their neighbours, by moves of ±0.02 Å, with symmetry used for equivalent atoms. In r²SCAN's small supercell that was done for the nearest 18 atoms, out to about the second neighbours, and every method takes the outer ones' part from there. HSE06 and PBEsol take the change from the small supercell to the large one from r²SCAN. Further out, to about 8 Å, the change in the force constants comes from the defect's strain and the pure crystal's third-order constants.", "Each phonon's rate of scattering is the T-matrix's, which holds to all orders for one defect in an endless crystal (after Mingo and others, 2010). It's averaged over the defect's orientations, multiplied by the concentration, and added to the phonon's other rates. A rate that is given for a frequency is a weighted mean over the phonons within about 12% of it, each scaled to it as the fourth power (or within about 20% and as the square, for the pure crystal's). So near a sharp resonance it can be far from the rate at that very frequency. Mass and bonds interfere, so their separate parts don't add up to the whole. A resonance here is a frequency at which one scattering channel's phase shift rises through an odd multiple of π/2, where that channel scatters as strongly as it can. It may be sharp or very broad, and is counted only if the shift goes on by at least 0.1π before it falls back. The shifts are found with the crystal's spectrum smoothed over about 0.2% of its highest frequency, so a resonance that needs a sharper feature of that spectrum, such as a flat band's edge, isn't counted. In 200 tests on coarser grids of frequencies and wavevectors, 96% gave the same result within 3%. In the others the lowest resonance moved by up to 60%, or was found on only one grid.", "The pure crystal was relaxed in each method, at 0 K and with no thermal expansion. HSE06's was relaxed in r²SCAN with the hybrid's change in the forces and stress added, as found in a supercell of 72 atoms.", "Its harmonic force constants come from moving each atom by ±0.02 Å, in r²SCAN in a supercell of 256 atoms. HSE06's and PBEsol's are those, plus the method's own difference from r²SCAN in 72 atoms. Each supercell has one k-point, away from Γ, and a cutoff of 420 eV. The dipoles' long-range part has VASP's Born charges in PBEsol, and the electronic permittivity in r²SCAN from our DFT code. It's multiplied by 1.02 in HSE06 and 0.92 in PBEsol, as fitted to their distant force constants.", "Its third- and fourth-order constants were fitted to the forces in small, randomly shaken supercells, in r²SCAN and in PBEsol. HSE06 has no fit of its own. It takes r²SCAN's, with the third order multiplied by 1.03, the ratio of the two methods' cubic forces in one shaken supercell.", "The conductivity is the lattice's alone, with three-phonon, four-phonon and natural isotope scattering, and is a mean over directions unless one is named. Relaxation times were summed over a mesh of 3,703 wavevectors, except in the three lowest branches, which our own script summed over 6,000 distinct ones that crowd towards Γ. There the three- and four-phonon rates are interpolated, with the three-phonon ones near Γ calculated on meshes two and four times as fine. For longer waves than were calculated, both are taken to fall as the square of the frequency. What the full solution of the Boltzmann equation adds to the relaxation times' result was taken from a mesh of 1,125 wavevectors, and the tunnelling between branches was added."], "known_error": "This method missed our pass mark against measurements at 300 K. For 11 impurities that give few free carriers, r²SCAN's added thermal resistivity is typically off by a factor of 1.6, either way, where the mark was 1.5. The worst three are off by 2.5 to 3, and the conductivity itself typically by 22%. Of 21 pairs of their samples that differ clearly, 15 are in the right order. A twelfth impurity gave no result. The change in the force constants is cut off beyond the nearest atoms, in every method alike. Against r²SCAN's own forces for a frozen sound wave, on ten dopants, that put the bonds' part of the scattering off by about 10% in the middle of the acoustic band, and by a typical factor of 1.5 (2.7 at worst) at the lowest frequencies tested, either way. Against published calculations of 12 defects, r²SCAN's added resistivity is within 40% for nine. For three shallow dopants it's about two to four times smaller than theirs, which we haven't explained."}, "results": {"r²SCAN": {"mean_conductivity_at_300_K_W_per_m_K": {"pure": 412, "1e17 per cm³": 409, "1e18 per cm³": 389, "1e19 per cm³": 311, "1e20 per cm³": 146, "1e21 per cm³": 41.9}, "defects_per_cm3_that_lower_it_by": {"a tenth": 2.4e+18, "half": 4.5e+19}, "with_1e20_defects_per_cm3": {"fall_at_300_K_percent": 65, "added_thermal_resistivity_at_300_K_m_K_per_kW": 4.4, "conductivity_at_300_K_with_part_of_the_scattering_W_per_m_K": {"the change of mass alone": 157, "the change of the bonds alone": 212}, "other_conductivities_W_per_m_K": {"across c, at 300 K": {"pure": 438, "with_defects": 151}, "along c, at 300 K": {"pure": 360, "with_defects": 136}, "at 200 K": {"pure": 898, "with_defects": 208}, "at 400 K": {"pure": 260, "with_defects": 116}, "at 600 K": {"pure": 150, "with_defects": 84.5}, "with boundaries that limit free paths to 20 nm, at 300 K": {"pure": 32.1, "with_defects": 24.4}, "with boundaries that limit free paths to 100 nm, at 300 K": {"pure": 93.8, "with_defects": 52.4}, "with boundaries that limit free paths to 1000 nm, at 300 K": {"pure": 233, "with_defects": 88.0}}, "below_which_half_of_the_heat_is_carried_by_relaxation_times_at_300_K": {"frequency_THz": {"pure": 5.1}, "free_path_nm": {"pure": 700}}, "mean_scattering_rates_of_phonons_at_300_K_per_ns": {"2 THz": {"by_the_defects": 4.8, "by_their_mass_alone": 0.9, "by_their_bonds_alone": 0.17, "in_the_pure_crystal": 1.9}, "3 THz": {"by_their_mass_alone": 6.5, "by_their_bonds_alone": 1.1, "in_the_pure_crystal": 6.6}, "4 THz": {"by_the_defects": 73, "by_their_mass_alone": 40, "by_their_bonds_alone": 91, "in_the_pure_crystal": 6.6}, "6 THz": {"by_the_defects": 37, "by_their_mass_alone": 370, "by_their_bonds_alone": 180, "in_the_pure_crystal": 22}, "8 THz": {"by_the_defects": 120, "by_their_mass_alone": 90, "by_their_bonds_alone": 120, "in_the_pure_crystal": 30}, "12 THz": {"by_the_defects": 120, "by_their_mass_alone": 73, "by_their_bonds_alone": 120, "in_the_pure_crystal": 100}}}, "lowest_resonance": {"frequency_THz": 2.4}, "the_guest's_neighbours": [{"to": "4 Si", "distance_Å": 2.16, "stretching_constant_eV_per_Å2": 20.1}], "C's_neighbours_in_the_pure_crystal": [{"to": "4 Si", "distance_Å": 1.89, "stretching_constant_eV_per_Å2": 10.1}], "principal_stiffnesses_against_moving_that_atom_alone_eV_per_Å2": {"Ru": [27.5, 27.5, 28.4], "C in the pure crystal": [25.3, 25.3, 25.5]}}, "HSE06": {"mean_conductivity_at_300_K_W_per_m_K": {"pure": 454, "1e17 per cm³": 448, "1e18 per cm³": 410, "1e19 per cm³": 292, "1e20 per cm³": 130, "1e21 per cm³": 40.8}, "defects_per_cm3_that_lower_it_by": {"a tenth": 1.1e+18, "half": 2.5e+19}, "with_1e20_defects_per_cm3": {"fall_at_300_K_percent": 71, "added_thermal_resistivity_at_300_K_m_K_per_kW": 5.5, "conductivity_at_300_K_with_part_of_the_scattering_W_per_m_K": {"the change of mass alone": 165, "the change of the bonds alone": 220}, "other_conductivities_W_per_m_K": {"across c, at 300 K": {"pure": 482, "with_defects": 133}, "along c, at 300 K": {"pure": 396, "with_defects": 123}, "at 200 K": {"pure": 973, "with_defects": 194}, "at 400 K": {"pure": 287, "with_defects": 102}, "at 600 K": {"pure": 165, "with_defects": 74.9}, "with boundaries that limit free paths to 20 nm, at 300 K": {"pure": 33.0, "with_defects": 22.7}, "with boundaries that limit free paths to 100 nm, at 300 K": {"pure": 98.2, "with_defects": 43.0}, "with boundaries that limit free paths to 1000 nm, at 300 K": {"pure": 251, "with_defects": 65.7}}, "below_which_half_of_the_heat_is_carried_by_relaxation_times_at_300_K": {"frequency_THz": {"pure": 5.1}, "free_path_nm": {"pure": 820}}, "mean_scattering_rates_of_phonons_at_300_K_per_ns": {"2 THz": {"by_their_mass_alone": 0.9, "in_the_pure_crystal": 1.8}, "3 THz": {"by_their_mass_alone": 6.5, "in_the_pure_crystal": 6.0}, "4 THz": {"by_their_mass_alone": 39, "in_the_pure_crystal": 5.9}, "6 THz": {"by_their_mass_alone": 370, "in_the_pure_crystal": 20}, "8 THz": {"by_their_mass_alone": 89, "in_the_pure_crystal": 30}, "12 THz": {"in_the_pure_crystal": 91}}}, "the_guest's_neighbours": [{"to": "3 Si", "distance_Å": 2.19, "stretching_constant_eV_per_Å2": 15.6}, {"to": "1 Si", "distance_Å": 2.21, "stretching_constant_eV_per_Å2": 13.9}], "C's_neighbours_in_the_pure_crystal": [{"to": "4 Si", "distance_Å": 1.88, "stretching_constant_eV_per_Å2": 10.6}], "principal_stiffnesses_against_moving_that_atom_alone_eV_per_Å2": {"Ru": [23.8, 23.8, 30.9], "C in the pure crystal": [26.1, 26.1, 26.2]}}, "PBEsol": {"mean_conductivity_at_300_K_W_per_m_K": {"pure": 415, "1e17 per cm³": 410, "1e18 per cm³": 391, "1e19 per cm³": 309, "1e20 per cm³": 139, "1e21 per cm³": 39.0}, "defects_per_cm3_that_lower_it_by": {"a tenth": 2.2e+18, "half": 4e+19}, "with_1e20_defects_per_cm3": {"fall_at_300_K_percent": 67, "added_thermal_resistivity_at_300_K_m_K_per_kW": 4.8, "conductivity_at_300_K_with_part_of_the_scattering_W_per_m_K": {"the change of mass alone": 152, "the change of the bonds alone": 199}, "other_conductivities_W_per_m_K": {"across c, at 300 K": {"pure": 440, "with_defects": 144}, "along c, at 300 K": {"pure": 363, "with_defects": 129}, "at 200 K": {"pure": 888, "with_defects": 191}, "at 400 K": {"pure": 262, "with_defects": 112}, "at 600 K": {"pure": 151, "with_defects": 82.5}, "with boundaries that limit free paths to 20 nm, at 300 K": {"pure": 31.6, "with_defects": 23.9}, "with boundaries that limit free paths to 100 nm, at 300 K": {"pure": 92.0, "with_defects": 51.0}, "with boundaries that limit free paths to 1000 nm, at 300 K": {"pure": 230, "with_defects": 86.5}}, "below_which_half_of_the_heat_is_carried_by_relaxation_times_at_300_K": {"frequency_THz": {"pure": 4.9}, "free_path_nm": {"pure": 850}}, "mean_scattering_rates_of_phonons_at_300_K_per_ns": {"2 THz": {"by_the_defects": 180, "by_their_mass_alone": 1.1, "by_their_bonds_alone": 0.25, "in_the_pure_crystal": 2.2}, "3 THz": {"by_the_defects": 450, "by_their_mass_alone": 8.1, "by_their_bonds_alone": 86, "in_the_pure_crystal": 6.0}, "4 THz": {"by_the_defects": 37, "by_their_mass_alone": 55, "by_their_bonds_alone": 8.7, "in_the_pure_crystal": 5.8}, "6 THz": {"by_the_defects": 42, "by_their_mass_alone": 290, "by_their_bonds_alone": 95, "in_the_pure_crystal": 23}, "8 THz": {"by_their_mass_alone": 74, "in_the_pure_crystal": 35}, "12 THz": {"by_the_defects": 120, "by_their_mass_alone": 75, "by_their_bonds_alone": 110, "in_the_pure_crystal": 100}}}, "lowest_resonance": {"frequency_THz": 1.9}, "the_guest's_neighbours": [{"to": "4 Si", "distance_Å": 2.16, "stretching_constant_eV_per_Å2": 19.6}], "C's_neighbours_in_the_pure_crystal": [{"to": "4 Si", "distance_Å": 1.89, "stretching_constant_eV_per_Å2": 10.2}], "principal_stiffnesses_against_moving_that_atom_alone_eV_per_Å2": {"Ru": [25.6, 25.6, 26.9], "C in the pure crystal": [24.3, 24.3, 24.3]}}}, "structure": {"host": {"cell_in_Å": {"r²SCAN": {"a": 3.076, "c": 10.071}, "HSE06": {"a": 3.069, "c": 10.048}, "PBEsol": {"a": 3.079, "c": 10.08}}, "sites_in_r²SCAN": [["Si", "2a", 0.0, 0.0, 0.0], ["Si", "2b", 0.3333, 0.6667, 0.25], ["C", "2a", 0.0, 0.0, 0.1874], ["C", "2b", 0.3333, 0.6667, 0.4381]], "starting_structure": "a calculated one from the Alexandria database"}, "the_guest's_place_in_r²SCAN_as_fractions_of_the_cell": [0.997, 0.998, 0.179], "nearby_atoms_in_r²SCAN_in_Å_from_the_guest_with_x_along_a_and_y_in_the_plane_of_a_and_b": [["Ru", 0.0, 0.0, 0.0], ["Si", 0.01, 0.0, -2.16], ["Si", 0.0, 2.01, 0.8], ["Si", 1.74, -1.0, 0.8], ["Si", -1.74, -1.0, 0.81], ["C", 1.59, 0.92, -2.5], ["C", -1.58, 0.92, -2.5], ["C", 0.01, -1.83, -2.5], ["C", -3.14, 0.01, 0.08], ["C", -1.56, -2.72, 0.08], ["C", -1.57, 2.73, 0.08], ["C", 1.58, -2.72, 0.08], ["C", 3.15, 0.01, 0.08], ["C", 1.58, 2.72, 0.08], ["Si", 0.01, 0.01, 3.2], ["C", 0.01, 1.83, 2.67], ["C", 1.58, -0.91, 2.67], ["C", -1.57, -0.91, 2.67]]}, "notes": {"on all the methods": ["These values are for this defect alone, spread at random, with no clusters or precipitates. The higher concentrations may be far more than the crystal can dissolve.", "Spin–orbit coupling is left out.", "In r²SCAN, the added resistivity at 1e20 per cm³ changes by 4.3% without the finest mesh of wavevectors, by relaxation times, and by 1.8% if the second neighbours' own force constants come from the strain alone.", "In the small supercell, one k-point leaves a force of up to 0.23 eV/Å in r²SCAN on the structure that was relaxed with several. So the defect feels its periodic images strongly there, and the other methods' differences from r²SCAN are less sure.", "The pure crystal's own force constants and scattering rates were calculated once beforehand, in 392 core-hours, which the runs below leave out."], "on HSE06": ["With the effect of 3 symmetric k-points added, as found in r²SCAN, its structure lies 0.114 eV below r²SCAN's, from which it started. Some of that gain would come from relaxing r²SCAN's without changing its form."]}, "run_times": ["r²SCAN relaxation in VASP, 4 runs (72 to 256 atoms): 64 to 1,341 s each on 32 vCPUs (AMD EPYC, Intel Xeon).", "r²SCAN relaxation in VASP, 2 runs (72 atoms): 49 to 105 s each on 16 vCPUs (AMD EPYC, Intel Xeon).", "r²SCAN force constants in VASP (72 atoms): 1,722 s on 16 vCPUs (AMD EPYC).", "the change in the force constants, and the supercell's stability, 4 runs: 2 s each on 4 vCPUs (AMD EPYC, Intel Xeon).", "r²SCAN force constants in VASP, 4 runs (256 atoms): 1,829 to 2,784 s each on 32 vCPUs (AMD EPYC).", "the change in the force constants, matched between the supercells, 3 runs: 2 to 3 s each on 4 vCPUs (AMD EPYC, Intel Xeon).", "the T-matrix, and the Boltzmann equation in phono3py, 3 runs: 266 to 324 s each on 16 vCPUs (AMD EPYC, Intel Xeon).", "the scattering's phase shifts, for any resonances, 3 runs: 69 to 82 s each on 16 vCPUs (AMD EPYC, Intel Xeon).", "HSE06 relaxation in VASP, 2 runs (72 atoms): 255 to 1,328 s each on 16 vCPUs (AMD EPYC, Intel Xeon).", "HSE06 force constants in VASP (72 atoms): 2,302 s on 16 vCPUs (Intel Xeon).", "PBEsol relaxation in VASP (72 atoms): 96 s on 16 vCPUs (Intel Xeon).", "PBEsol force constants in VASP (72 atoms): 408 s on 16 vCPUs (AMD EPYC)."]}